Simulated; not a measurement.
{"formula": "Ta5B6", "space_group": "Cmmm", "property": "pair of antisites", "of": {"defect": "B and Ta on each other's sites", "ends_as": "another defect, in which an exchanged atom lies far from the site that it was given", "charge": 0}, "method": {"name": "r²SCAN supercell, relaxed in a fixed cell", "program": "dft", "known_error": "It wasn't checked against measurement; in seven tests a larger cell changed it by up to 0.34 eV, and may change it by more where the two atoms aren't neighbours or leave their sites."}, "notes": ["Two nearby atoms of unlike elements, from among B and Ta, were exchanged in a supercell of 99 atoms that repeats every 9.4 Å, and all atoms were relaxed in the fixed cell.", "An element's sites are numbered in the order in which the structure lists them.", "The values leave out spin–orbit coupling."], "caution": "Some of these results are doubtful; see the notes after them.", "values": {"energy_to_exchange_two_nearby_atoms_eV": 8.88}, "structure": {"cell": {"a": 3.144, "b": 22.656, "c": 3.286}, "sites": [["Ta", "2a", 0, 0, 0], ["Ta", "4i", 0, 0.3857, 0], ["Ta", "4j", 0, 0.1944, 0.5], ["B", "4i", 0, 0.2733, 0], ["B", "4j", 0, 0.0825, 0.5], ["B", "4j", 0, 0.4604, 0.5]], "relaxed_in": "r²SCAN", "starting_structure": "a measured one from the Crystallography Open Database"}, "ground_state": {"method": "r²SCAN", "program": "dft", "energy_above_hull_meV_per_atom": 0, "magnetic_order": "none"}, "notes_on_the_results": {"notes": ["The cheapest pair that stays exchanged is B3–Ta2 (3.86 Å), whose exchange takes 8.88 eV.", "The exchanged Ta ends 0.9 Å and the exchanged B ends 1.0 Å from the site that it was given, so the energy is that of what the swap turns into, and not of a plain pair of antisites. The distances that shorten by 0.4 Å or more, to under 3.6 Å, are 1 Ta–Ta from 3.86 to 3.06 Å, 4 B–Ta from 2.91 to 2.38 Å, 2 B–Ta from 3.18 to 2.40 Å, 1 B–B from 2.36 to 1.64 Å, 2 B–Ta from 3.84 to 2.54 Å, 1 B–B from 2.55 to 1.70 Å and 11 more, which may include new bonds. Besides, 2 B and 1 Ta move by 0.9 to 1.6 Å.", "A learned potential (PET-OMat) gave DFT its first guesses, and found no other low minimum by pushing the atoms around this pair, leaving aside any in which it goes back. Also relaxed: B3–Ta2 (3.93 Å), 0.63 eV higher; B3–Ta3 (3.84 Å), 0.90 eV higher; B1–Ta2 (2.55 Å) from a pushed guess, 1.01 eV higher; B1–Ta2 (2.55 Å) from its first guess, 1.62 eV higher. B1–Ta3 (2.39 Å), B1–Ta3 (2.43 Å), B2–Ta1 (2.49 Å), B2–Ta2 (2.39 Å), B2–Ta3 (2.53 Å), B3–Ta1 (2.44 Å) and B3–Ta2 (2.36 Å) don't count, since in that potential one of the two atoms goes back to its own site. Further pairs were relaxed only with that potential, which puts B1–Ta3 (3.97 Å), B2–Ta1 (4.01 Å), B2–Ta2 (5.05 Å) and 7 more higher, though it can misrank them."]}, "run_times": {"this_property": ["The learned potential PET-OMat, relaxations of a supercell with an antisite pair, 2 runs (99 atoms): 1.7 min (11 defect positions) and 1.9 min (10 defect positions) on 16 vCPUs (AMD EPYC).", "r²SCAN relaxation in a fixed cell, 7 runs (99 atoms, 3×3×3 k-mesh): from 5.5 min (4 steps) to 24 min (14 steps) on 16 vCPUs, summing to 80 min.", "r²SCAN single point, 14 runs: from 18 s (11 atoms, 1,296 k-points) to 14 min (99 atoms, 3×3×3 k-mesh, spin-polarised) on 16 vCPUs, summing to 96 min.", "r²SCAN single point (11 atoms, 243 k-points): 4 s on 4 vCPUs (AMD EPYC).", "Together these used 48 vCPU-hours.", "Its runs, timed or not, include those on the perfect crystal."]}}